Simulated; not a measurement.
{"formula": "AgCuS", "space_group": "Cmcm", "property": "point defect", "of": {"defect": "interstitial Cu"}, "method": {"name": "r²SCAN supercell at one k-point, searched from several starting structures in PBEsol, corrected for its size, and set against HSE06's band edges", "program": "VASP 6.6.1, with our DFT code for the band edges and the permittivity, and pydefect 0.10.1 for the correction"}, "notes": ["Charges from +3 to −1 were calculated, in a supercell of 48 atoms whose images lie 10.4 Å apart. There, at one mean-value k-point, away from Γ, VASP relaxed nine defect structures with PBEsol, and then, with r²SCAN, the best at each charge that the defect held. A relaxation stops, often at its first step in the second functional, once it is predicted to gain under 4 meV more in the first or 8 meV in the second, and that gain is counted. One that runs out of steps may have up to 50 meV left. The size correction (after Kumagai and Oba) uses a static permittivity of 11.0 to 13.0 by axis, from our DFT code's perturbation theory with r²SCAN. That functional gives this crystal a direct gap of only 0.43 eV, so the permittivity is a rough one, from a coarse k-mesh that avoids the points of high symmetry.", "Only its likeliest places were calculated, so a lower one may have been missed. Only the nearest neighbours are listed, so longer bonds may be left out.", "The remaining notes are on the crystal's structure and ground state.", "r²SCAN puts Cu's and Ag's filled d levels too high, so such a compound's gap is typically 0.6 to 1.1 eV too narrow, and can close."], "caution": "Some of these results are doubtful; see the notes after them.", "structure": {"cell": {"a": 3.93, "b": 6.767, "c": 8.273}, "sites": [["Ag", "4a", 0, 0, 0], ["Cu", "4c", 0, 0.4708, 0.25], ["S", "4c", 0, 0.8072, 0.25]], "relaxed_in": "r²SCAN", "starting_structure": "a measured one from the Crystallography Open Database"}, "values": {"stable_charges": null, "transition_levels": null, "formation_energy_with_fermi_level_at_valence_band_top_eV": null, "formation_energy_with_fermi_level_in_mid_gap_eV": null}, "ground_state": {"method": "r²SCAN", "program": "our DFT code", "energy_above_hull_meV_per_atom": 17, "magnetic_order": "none"}, "notes_on_the_results": {"notes": ["The band edges are HSE06's, by our DFT code, 1.0 eV apart. Aligned by the mean electrostatic potential, HSE06's valence-band top lies 0.65 eV below r²SCAN's, and its conduction-band bottom 0.04 eV below r²SCAN's, whose gap is 0.42 eV with the supercell's settings. Unless it is said below, a deep level stays put while those edges move, so its depth changes by that edge's shift.", "The defect's levels aren't settled, since at a charge of +1 and −1 the whole cell rearranged. Started from the same rearrangement, the perfect supercell gains nothing that matters in PBEsol, so the rearrangement is the defect's own, and reaches too far for this cell.", "The study goes on without counting those runs of the defect, so none of the numbers below is settled. That leaves no calculated state at a charge of −1, though one there may be stable. It may lie far lower, so any formation energy below may be far too high, and any charge beyond those that were calculated is a guess. As the Fermi level rises through the gap, the defect's charge goes from +1 to 0. (+1/0) isn't settled: at a charge of 0, no state was found that holds its electron, but with a calculated band mass of 20 free-electron masses that would be bound too tightly for a hydrogen-like model. It isn't known whether the defect can turn negative.", "At a charge of +1, it has 3 S at 2.27 to 2.45 Å, 3 Cu at 2.42 Å and 2 Ag at 2.72 Å.", "Formation energy, not settled: 1.55 eV with the Fermi level in mid-gap (1.04 eV at the valence-band top and 1.86 eV or less at the conduction-band bottom), under the conditions of growth that favour the defect most, with a chemical potential, counted from the element at 0 K, of −0.16 eV for Cu, in equilibrium with solid Cu₃S₂ (structure by analogy) and solid CuS from our own calculations. Under the conditions that favour it least, it costs 0.05 eV more. These energies put the crystal 17 meV per atom above its competing phases of other formulas, which is within the functional's error, so it is taken as level with them, which narrows the chemical potentials' range or fixes them.", "At a charge of +1 and −1 at least one starting structure didn't settle, or rearranged the whole cell, and is left out. Where Cu has a partly filled d or f shell, its levels are less sure, since r²SCAN misplaces such a shell.", "These further numbers aren't settled. States at a charge of +1 and −1 aren't counted, since the whole cell rearranged. If they are counted, then by r²SCAN's own states, at +1 and −1, (+1/−1) lies 0.07 eV below the conduction-band bottom. The formation energy in mid-gap is then 1.12 eV, under the conditions of growth that favour the defect most. With a calculated band mass of 20 free-electron masses, a hydrogen-like model would bind the electron at a charge of 0 by roughly 1.9 eV, though it doesn't hold for so tight an orbit.", "Another form of this crystal is 1 meV per atom lower, so this one may be unstable to a distortion that this supercell can't hold.", "The remaining notes are on the crystal's structure and ground state.", "The crystal's relaxation began in space group Cmc2_1 with 6 atoms in the primitive cell, and ended within 0.03 Å of the higher symmetry of space group Cmcm."], "on_the_method": {"known_error": "This sort of defect wasn't checked systematically, but donors' levels deeper than 0.1 eV were 0.4 eV from measured ones on average, and anion vacancies' 0.6 eV; formation energies were 0.5 eV off for Schottky and Frenkel pairs, nearly all in halides, and a like calculation of neutral oxygen vacancies was 0.8 eV off."}}, "run_times": {"this_property": ["Our DFT code, r²SCAN single point, 2 runs (6 atoms): 13 s (108 k-points) and 27 s (384 k-points) on 4 vCPUs (Intel Xeon).", "Our DFT code, HSE06 single point with band energies (6 atoms, 144 k-points, bands at 4 k-points): 51 s on 16 vCPUs (Intel Xeon).", "Our DFT code, r²SCAN single point with band energies (6 atoms, 180 k-points, bands at 4 k-points): 16 s on 4 vCPUs (Intel Xeon).", "Our DFT code, r²SCAN DFPT permittivity and Born charges with their ground state (6 atoms, 108 k-points): 10 min on 4 vCPUs (Intel Xeon).", "Our DFT code, r²SCAN DFPT Γ-point phonons with their ground state (6 atoms, 108 k-points): 4.6 min on 16 vCPUs (Intel Xeon).", "pydefect, finite-size charge corrections, 11 runs: 2 to 4 s each on 4 vCPUs (AMD EPYC), summing to 32 s.", "Its runs, timed or not, include those on the perfect crystal, and any on an element, but not those behind its hull of competing phases."]}}